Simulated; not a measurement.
{"subject": "Diffusion of one W adatom on bare TaC(100)", "series": ["Adatoms on bare TaC(100), in which the adatom changes", "W adatoms on bare faces of compounds and semiconductors, in which the substrate changes"], "substrate": "The cell has Ta₃₆C₃₆ and one adatom, in 9.45 × 9.45 Å at 90°, and is 22.2 Å high. The slab was cut from the bulk crystal, with 4 atomic layers. The lowest 2 are held at the bulk's places. Its lattice constants are r²SCAN+rVV10's. The clean slab was relaxed in each semilocal method, also from one random shake, which found nothing lower by over 0.02 eV.", "method": {"r²SCAN+rVV10": "Plane-wave PAW in the DFT code, with a cutoff of 450 eV (the middle of a smooth one), 4 × 4 k-points shifted off Γ, Gaussian smearing of 0.15 eV extrapolated to zero, and a dipole correction. Spin is collinear, with a free moment. Each site and saddle is converged to 0.03 eV/Å on DFT's own forces, and each saddle's DFT curvature along its path is negative or nearly zero, unless a doubt says otherwise. Forces had an SCF tolerance of 1e-6 eV an atom, which is looser than the default. Each energy had the default, and the program's search for lower electronic states.", "rev-vdW-DF2": "Converged in the same way in the same cell, with a cutoff of 420 eV. Its points began at r²SCAN+rVV10's, and it had no search of its own for other sites or paths.", "RPBE": "Converged in the same way in the same cell, with a cutoff of 420 eV. Its points began at r²SCAN+rVV10's, and it had no search of its own for other sites or paths.", "search": "The learned potential PET-MAD-S v1.6.0, corrected to this case's 18 r²SCAN+rVV10 points, proposed the structures. From 6 unlike places it found 2 sites and traced 3 paths between sites. Exchange with the surface's atoms isn't covered. Every energy here is DFT's, but which sites a saddle joins, and the stability of each point in other directions, rest on that corrected potential.", "left_out": "The energies have no zero-point or thermal part, and no spin–orbit coupling. The cell is neutral, and the surface has no defects but those named."}, "known_errors": ["Against 87 measured barriers on flat faces, mostly of metals, r²SCAN+rVV10's median error is 26% (0.08 eV), more often too high than too low, which misses our mark of 20%. Between cases that share an adatom or a substrate and differ by over 0.1 eV, it has the right order in 169 of 186 pairs, with a mean error of 47% of the mean difference. The measurements have errors too, and those of different laboratories sometimes differ severalfold. Only 9 of them aren't on metals (Ge(001), Si(001), TiO2(110), graphene), and there the median error is 31% (0.09 eV), or 26% in PBEsol.", "Against 26 measured adsorption energies of metal atoms, nearly all on metals, r²SCAN+rVV10's median error is 26% (0.53 eV; always guessing the measured median gives 15%), and it binds too strongly in 21. That misses our mark of 10%.", "A harder search from other starts, begun on another potential, was made for 19 random cases of this sort (4 slower ones, on the less symmetric faces above all, had not ended, and may do worse). It changed 1 of 18 barriers by over 0.03 eV (+0.12 eV), and 3 more had a value in only one of the searches. Rearranged structures are only met by chance, and it met one over 0.1 eV below the usual search's lowest in 4 of those cases. In one its lowest site was 0.1 eV (3%) lower.", "Thicker or wider slabs of this sort weren't tried with an adatom."], "meanings": "An adsorption energy is from the clean slab and the free atom, and is negative where the atom binds. A barrier for hopping is the highest saddle on the lowest route that was found from the adatom's lowest site to a copy of it, less that site's energy. A structure counts as rearranged, and not as a site, if an atom of the slab has left its place, or if the adatom lies over 2 Å below where it would touch the slab from above (by covalent radii).", "energies_eV": {"barrier for hopping, in the easiest direction": {"r²SCAN+rVV10": 0.332, "rev-vdW-DF2": 0.3, "RPBE": 0.437}, "adsorption energy": {"r²SCAN+rVV10": -4.235, "rev-vdW-DF2": -4.984, "RPBE": -3.988}}, "agreement_between_methods": ["The barrier for hopping spans 0.137 eV among these 3 methods, or 38% of their mean size.", "The adsorption energy spans 0.996 eV among these 3 methods, or 23% of their mean size.", "They agree on the sign of each energy that more than one of them gives."], "rates_per_second": {"about": "At 25, 100, 250 and 400 °C, for crossing one copy of that saddle from the site that its barrier counts from, by transition-state theory with no tunnelling or recrossing. Every method takes r²SCAN+rVV10's prefactors, which treat the adatom alone, on a held slab, as a quantum harmonic oscillator. The prefactors haven't been checked against measurements, and an error of 0.1 eV in a barrier changes a rate 49-fold at 25 °C and 5.6-fold at 400 °C.", "hopping, in the easiest direction": {"prefactor": "5.5e12, 5.5e12, 5.4e12, 5.4e12 (from vibrations of 3.6, 3.7 and 6.5 THz at the site, and 3.1 and 5.2 THz across the saddle)", "r²SCAN+rVV10": "1.4e7, 1.8e8, 3.4e9, 1.8e10", "rev-vdW-DF2": "4.7e7, 4.9e8, 7.0e9, 3.1e10", "RPBE": "2.3e5, 6.8e6, 3.3e8, 2.9e9", "fastest_over_slowest": "2.1e2, 71, 21, 11"}}, "routes_in_r²SCAN+rVV10": {"barrier for hopping, in the easiest direction": "Routes of this height span the whole plane. On the corrected potential one of them has 3 moves, of 1.5, 1.5 and 0.2 Å, and advances by (3.1, 0.0) Å. A move of under 0.3 Å is the surface's own rearrangement, such as a dimer's flip."}, "sites_and_saddles_in_r²SCAN+rVV10": {"lowest site": {"nearest_neighbours_A": "1 C at 1.91, 1 C at 2.15, 2 Ta at 2.54", "height_over_the_clean_slab's_outermost_atom_A": 1.73, "most_displaced_atom_of_the_slab": "C, by 0.76 Å", "adatom's_Bader_charge_e": 0.44, "adatom's_Hirshfeld_moment_muB": 0.0, "change_in_the_work_function_eV": -0.31, "atoms_around_the_adatom_A": "W 0.00 0.00 0.00; C 1.65 0.00 -0.96; C -1.43 0.00 -1.61; Ta 0.06 1.74 -1.85; Ta 0.06 -1.74 -1.85; C -1.49 3.19 -1.73; C -1.49 -3.19 -1.73; Ta -3.09 1.57 -1.88; Ta -3.09 -1.57 -1.88; C 1.67 3.18 -1.75; C 1.67 -3.18 -1.75; Ta 3.27 -1.59 -1.86; Ta 3.27 1.59 -1.86; Ta -1.41 0.00 -3.89"}, "saddle of the hop": {"energy_over_the_lowest_site_eV": 0.332, "nearest_neighbours_A": "1 C at 1.94, 2 Ta at 2.56", "height_over_the_clean_slab's_outermost_atom_A": 1.71, "most_displaced_atom_of_the_slab": "Ta, by 0.15 Å", "adatom's_Bader_charge_e": 0.19, "adatom's_Hirshfeld_moment_muB": 0.8, "cell's_moment_muB": 0.56, "change_in_the_work_function_eV": -0.13, "adatom's_rough_share_of_the_motion_along_the_path": 0.8, "atoms_around_the_adatom_A": "W 0.00 0.00 0.00; C -1.05 0.00 -1.63; Ta 0.54 -1.70 -1.83; Ta 0.54 1.70 -1.83; C 2.06 0.00 -1.64; Ta -2.70 -1.62 -1.85; Ta -2.70 1.62 -1.85; C -1.08 -3.18 -1.72; C -1.08 3.18 -1.72; Ta -1.04 0.00 -3.88; C 2.10 -3.18 -1.72; C 2.10 3.18 -1.72"}, "other site 1": {"energy_over_the_lowest_site_eV": 0.017, "nearest_neighbours_A": "1 C at 1.88, 4 Ta at 2.91", "height_over_the_clean_slab's_outermost_atom_A": 1.74, "most_displaced_atom_of_the_slab": "C, by 0.14 Å", "adatom's_Bader_charge_e": -0.03, "adatom's_Hirshfeld_moment_muB": 0.75, "cell's_moment_muB": 0.61, "change_in_the_work_function_eV": -0.36, "atoms_around_the_adatom_A": "W 0.00 0.00 0.00; C 0.00 0.00 -1.88; Ta 1.60 1.61 -1.82; Ta 1.60 -1.61 -1.82; Ta -1.61 1.61 -1.82; Ta -1.61 -1.61 -1.82; C 3.17 0.00 -1.76; C 0.00 3.17 -1.76; C 0.00 -3.18 -1.76; C -3.18 0.00 -1.76; Ta 0.00 0.00 -3.93"}}, "clean_surface": {"work_function_eV": {"r²SCAN+rVV10": 3.59, "rev-vdW-DF2": 3.88, "RPBE": 3.41}, "top_layer's_d_band_centre_from_the_Fermi_level_eV": {"r²SCAN+rVV10": {"Ta": 0.7}}}, "free_atom": {"moment_muB": {"r²SCAN+rVV10": 6.0, "rev-vdW-DF2": 6.0, "RPBE": 6.0}, "note": "Each is that method's lowest state, while the real atom has 4 unpaired electrons (by ASE's table)."}, "run_times": ["r²SCAN+rVV10 relaxation of a clean slab (72 atoms): 499 s on 16 vCPUs (AMD EPYC).", "search for sites and paths on the learned potential PET-MAD-S v1.6.0 (73 atoms): 105 s on 8 vCPUs (AMD EPYC).", "r²SCAN+rVV10 single points that steer the search in the DFT code, 4 runs (73 atoms): 334 to 780 s each on 16 vCPUs (Intel Xeon, Intel Xeon Platinum 8375C, Intel Xeon Platinum 8488C).", "search for sites and paths on the learned potential PET-MAD-S v1.6.0, corrected to the DFT points so far, 4 runs (73 atoms): 86 to 163 s each on 8 vCPUs (AMD EPYC, Intel Xeon).", "r²SCAN+rVV10 points that settle a minimum, and its search for lower states, in the DFT code, 3 runs (73 atoms): 682 to 1,644 s each on 16 vCPUs (AMD EPYC, Intel Xeon).", "r²SCAN+rVV10 points that settle a saddle, and its search for lower states, in the DFT code (73 atoms): 961 s on 16 vCPUs (AMD EPYC).", "r²SCAN+rVV10 single point of a clean slab, with the search for lower states, in the DFT code (72 atoms): 606 s on 16 vCPUs (Intel Xeon).", "r²SCAN+rVV10 states of a free atom in the DFT code (1 atoms): 31 s on 8 vCPUs (AMD EPYC).", "r²SCAN+rVV10 single points for the adatom's vibrations in the DFT code, 2 runs (73 atoms): 277 to 2,249 s each on 16 vCPUs (AMD EPYC, AMD EPYC 9755).", "rev-vdW-DF2 relaxation of a clean slab, 2 runs (72 atoms): 44 to 298 s each on 16 vCPUs (AMD EPYC).", "rev-vdW-DF2 single point of a clean slab, with the search for lower states, in the DFT code (72 atoms): 289 s on 16 vCPUs (AMD EPYC).", "rev-vdW-DF2 states of a free atom in the DFT code (1 atoms): 30 s on 8 vCPUs (AMD EPYC).", "rev-vdW-DF2 points that settle a saddle, and its search for lower states, in the DFT code (73 atoms): 2,119 s on 16 vCPUs (Intel Xeon).", "rev-vdW-DF2 points that settle a minimum, and its search for lower states, in the DFT code, 2 runs (73 atoms): 853 to 1,376 s each on 16 vCPUs (AMD EPYC, Intel Xeon).", "RPBE relaxation of a clean slab, 2 runs (72 atoms): 25 to 300 s each on 16 vCPUs (AMD EPYC).", "RPBE single point of a clean slab, with the search for lower states, in the DFT code (72 atoms): 260 s on 16 vCPUs (AMD EPYC).", "RPBE states of a free atom in the DFT code (1 atoms): 13 s on 8 vCPUs (AMD EPYC).", "RPBE points that settle a saddle, and its search for lower states, in the DFT code (73 atoms): 2,608 s on 16 vCPUs (Intel Xeon).", "RPBE points that settle a minimum, and its search for lower states, in the DFT code, 2 runs (73 atoms): 684 to 789 s each on 16 vCPUs (Intel Xeon)."]}